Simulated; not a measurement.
{"fragment": "N2O", "formula": "N2O", "covered_by": "O*, 10 in the cell, or 9.7 a nm²", "face": "Ir(111)", "about": "Part of a network of reactions for the thermal atomic layer deposition of Ir on itself. The slab was cut from the crystal at rev-vdW-DF2's lattice (a = 3.859 Å), and is 11.1 Å thick, with its lowest 67% of atoms held. In rev-vdW-DF2's tests of this slab with Cl, CO and an adatom, a finer k-mesh than the energies' moved an energy of adsorption by up to 0.02 eV (1.0%), a wider cell (where the site was the same) by 0.05 eV (2.3%), and more held layers by 0.06 eV (2.9%), where the percentages are of those energies' mean size.", "method": "Plane-wave PAW DFT in our DFT code. rev-vdW-DF2 made the structures and vibrations, from starts that learned potentials proposed, and r²SCAN+rVV10, optB88-vdW and RPBE are single points on those structures. optB88-vdW is close kin to rev-vdW-DF2, so their agreement shows little. RPBE has no dispersion, so it binds large fragments too weakly, to the slab and to each other. A star marks what is adsorbed. Energies are electronic, with no zero-point energy unless they say so. PET-MAD ran with D3 dispersion. The slab is Ir96, with its lowest 64 atoms held, in a cell of 1.03 nm² by 27.5 Å, with a dipole correction. Its k-mesh is 2×2 shifted for structures and 3×3 shifted for energies, which are extrapolated from a Gaussian smearing of 0.2 eV. Each energy had a search for lower electronic states. rev-vdW-DF2's also tested for a magnet, and the other methods have spin only where it found one. In a bond or a structure the slab's atoms are marked (s) and the layer's (l), and z is from the slab's highest atom under the layer alone. Atoms count as bonded within 1.22 times the sum of their covalent radii plus 0.1 Å, and hollows of different stacking aren't told apart. Wavenumbers are with the slab held still, so by the reduced mass the stretch of a bond to one of its atoms is too low, by up to about half where that atom is much the lighter. The layer is held still too, so the stretch of a heavy atom's bond to one of its light atoms can be several times too low. The layer's copies are spectators, and whatever the equation names is added to them. Every structure has that same count, which stay whole on the slab but are arranged anew, and its energy is taken against the layer alone, as its own search arranged it, which needn't be the lowest way. What is added can squeeze the spectators into the rest of a small cell, which can cost more than on a wide face at this coverage. Only a metal atom that is added, bare or in a complex, may bond to spectators, and not if one of its ligands is their like. Any other bond to one counts as another species, and so as another step. Whether such a layer would form, or last at a process's temperature, isn't tested here.", "the_layer_alone_in_rev-vdW-DF2": {"copies_by_their_bonds": {"O to 3 Ir": 10}}, "known_errors": ["Against 9 binding energies of H, O and small molecules on Ru, Rh and Ir, derived from measurements, the mean absolute error was 0.33 eV (29% of the mean size) in rev-vdW-DF2, 0.49 (43%) in r²SCAN+rVV10, 0.33 (29%) in optB88-vdW and 0.29 (25%) in RPBE. In rev-vdW-DF2, all of them were too strong. RPBE's error is mostly that of NH₃ and two alkanes, which it binds too weakly or not at all. In rev-vdW-DF2, 7 differences between them of over 0.2 eV (0.61 on average) were 25% off, and 100% had the right sign. So rev-vdW-DF2 missed our pass mark (0.2 eV and 25%, with differences under 50% off and 85% right in sign). Trends between faces are barely tested. No measured case had a halogen, a precursor or a large ligand, or was on Mo or a compound.", "That check is of clean faces. Among spectators only two values were checked, water's binding among O on Ru and CO's barrier to burning among O on Rh (with 0.44 of a layer, against the measured 0.5), and the mean absolute error was 0.18 eV (20% of the mean size) in rev-vdW-DF2, 0.33 (37%) in r²SCAN+rVV10, 0.18 (21%) in optB88-vdW and 0.27 (30%) in RPBE. These are too few for a pass.", "A lower arrangement may exist. A fragment that is no step's reactant has seldom had such a start.", "Of 161 random states and tops on covered faces, a search twice as long from another seed found one lower by over 0.1 eV for 29 (18%), by 1.12 eV at most, and only a higher one for 25. It found one for 1 of the 2 that had none.", "In 14 random cases with no spin in the narrower cells, VASP's r²SCAN+rVV10 gave the saddles' heights over their two ends within 0.008 eV of this program's on average (1.0% of their mean size), and 0.04 eV at worst."], "search": "The learned potential PET-MAD relaxed 56 starts, and then 32 changes to the lowest. The starts brought the free molecule down onto the layer or into a hole in it, or took its poses from the clean face, so a lower form may lie behind a barrier. Another learned potential relaxed the lowest again. DFT relaxed 6 of the proposed structures.", "reaction": "N2O(g) → N2O*", "its_energy_eV": {"covered": {"rev-vdW-DF2": -0.22, "r²SCAN+rVV10": -0.3, "optB88-vdW": -0.3, "RPBE": 0.12, "range": "0.42 eV, 179% of their mean size (0.08 eV without RPBE)", "signs": "differ, but only by RPBE's"}, "clean": {"rev-vdW-DF2": -0.56, "r²SCAN+rVV10": -0.74, "optB88-vdW": -0.59, "RPBE": 0.26}}, "rise_from_the_clean_face_eV": {"rev-vdW-DF2": 0.34, "r²SCAN+rVV10": 0.44, "optB88-vdW": 0.29, "RPBE": -0.14, "range": "0.58 eV, 192% of their mean size (0.15 eV without RPBE)", "signs": "differ, but only by RPBE's"}, "entrance": "PET-MAD pressed the molecule through the layer onto the slab and lifted it off in several ways, and DFT relaxed only the highest point of the lowest one or two, with the height of its centre held and springs that keep its bonds from stretching far, which can raise it. A point whose layer then moved by over 0.8 Å is passed over, so the easiest way in may be lower. It lay 3.2 Å from the slab, and at 0.28 eV against the free molecule in rev-vdW-DF2. It was still 1.8 Å above the layer there, so that energy probably comes from bending the molecule or rearranging the layer, which weren't told apart. It may be a real cost of getting ready to bind, or may be the search's.", "in_rev-vdW-DF2": {"bonded": "it lies clear of the slab", "bonded_on_the_clean_face": "N to 1 Ir; O to 1 Ir", "bonds_to_the_slab_Å": "none, and the nearest contact is 3.64 Å", "own_bonds_Å": {"N1–N2": 1.14, "N2–O3": 1.19}, "bader_charge_e": -0.01, "bader_charges_e": {"N1": 0.12, "N2": 0.21, "O3": -0.35}, "work_function_eV": {"the_layer_alone": 6.36, "with_it": 6.3}, "wavenumbers_cm-1": "22 32 47 55 62 581 583 1290 2257", "to_the_nearest_spectators_Å": ["N2–O(l) 3.16", "N2–O(l) 3.18", "O3–O(l) 3.50"], "structure_Å": "N1 0.00 0.00 3.44; N2 -0.56 0.99 3.44; O3 -1.15 2.02 3.41; O(l) 1.35 2.17 1.21; O(l) -2.60 -0.09 1.24; O(l) 0.00 4.50 1.22"}, "notes": ["N2O* is bound differently on the clean face (N to 1 Ir; O to 1 Ir), so the two faces' values are of unlike states."], "run_times": ["a search for a fragment's layers with the learned potential PET-MAD (114 atoms): 1,346 s on 16 vCPUs (AMD EPYC).", "anneals by molecular dynamics, and relaxations with a learned potential, and not DFT (106 atoms): 139 s on one shared H100.", "relaxations with a learned potential, and not DFT, 2 runs (106 to 109 atoms): 1 to 3 s each on one shared H100.", "rev-vdW-DF2 relaxation of a slab in our DFT code, 10 runs (106 to 109 atoms): 68 to 318 s each on 16 vCPUs (AMD EPYC, Intel Xeon).", "rev-vdW-DF2 single point on a slab in our DFT code, with a search for lower electronic states, 6 runs (106 to 109 atoms): 38 to 1,533 s each on 16 vCPUs (AMD EPYC, Intel Xeon).", "a search for a fragment's poses with the learned potential PET-MAD (99 atoms): 608 s on 16 vCPUs (AMD EPYC).", "a search for a fragment's poses among spectators with the learned potential PET-MAD (109 atoms): 723 s on 16 vCPUs (AMD EPYC).", "r²SCAN+rVV10 single point on a slab in our DFT code, with a search for lower electronic states, 4 runs (106 to 109 atoms): 225 to 569 s each on 16 vCPUs (AMD EPYC, Intel Xeon).", "optB88-vdW single point on a slab in our DFT code, with a search for lower electronic states, 4 runs (106 to 109 atoms): 71 to 203 s each on 16 vCPUs (AMD EPYC, Intel Xeon).", "RPBE single point on a slab in our DFT code, with a search for lower electronic states, 4 runs (106 to 109 atoms): 48 to 257 s each on 16 vCPUs (AMD EPYC, Intel Xeon).", "rev-vdW-DF2 force constants of an adsorbate by finite differences in our DFT code (109 atoms): 986 s on 16 vCPUs (Intel Xeon).", "rev-vdW-DF2 relaxation with a molecule's height held in our DFT code, with the learned potential PET-MAD choosing the steps, 2 runs (109 atoms): 146 to 165 s each on 16 vCPUs (AMD EPYC, Intel Xeon)."]}